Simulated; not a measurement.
{"formula": "AuBO3", "space_group": "P2_1/c", "property": "Bader charges", "method": {"name": "r²SCAN+rVV10, with Bader's analysis of the density", "program": "our DFT code", "known_error": "In our tests on over 100 crystals, our DFT code's and VASP's mean charges of an element differed by 0.01 e in the median, and by about 0.3 e at most, in perchlorates, where our DFT code's match a calculation with all the electrons."}, "notes": ["Sites are numbered by element in the order of the structure's list, and are given only where an element's atoms differ by 0.05 e or more.", "A Bader charge is not an oxidation state: in a salt it's usually smaller, and in an alloy it also counts how the atoms share the space.", "Our own script averages the atoms' charges, and gives any maximum of the density on a bond between two like atoms of a non-metal or metalloid to those atoms.", "The values leave out spin–orbit coupling.", "The remaining notes are on the crystal's structure and ground state.", "In our tests on compounds of Rh, Ir, Pd, Pt or Au with oxygen or a halogen, the gap in r²SCAN+rVV10 was typically 30 to 50% narrower than HSE06's, which may itself be too wide."], "values": {"mean_charges_e": {"Au": 1.34, "B": 2.41, "O": -1.25}, "charges_of_unlike_sites_e": {"O1": -1.3, "O2": -1.16, "O3": -1.3}, "mean_basin_volumes_Å3": {"Au": 17.2, "B": 1.6, "O": 13.0}}, "structure": {"cell": {"a": 7.875, "b": 4.627, "c": 6.95, "beta": 113.85}, "sites": [["Au", "4e", 0.2476, 0.2491, 0.4046], ["B", "4e", 0.2458, 0.7268, 0.1534], ["O", "4e", 0.134, 0.5941, 0.2318], ["O", "4e", 0.2396, 0.0339, 0.1502], ["O", "4e", 0.3599, 0.5978, 0.0774]], "relaxed_in": "r²SCAN+rVV10", "starting_structure": "a calculated one from the Open Quantum Materials Database"}, "ground_state": {"method": "r²SCAN+rVV10", "program": "our DFT code", "energy_above_hull_meV_per_atom": 87, "magnetic_order": "none"}, "run_times": {"this_property": ["Our DFT code, r²SCAN+rVV10 single point with Bader charges (20 atoms, 168 k-points): 16 s on 16 vCPUs (AMD EPYC)."]}}